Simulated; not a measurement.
{"formula": "Gd(NO3)(OH)2", "space_group": "P2_1", "property": "the gap and the moments in a hybrid functional", "method": {"name": "a hybrid functional, starting from the crystal as relaxed in r²SCAN+rVV10", "program": "dft", "settings": {"hybrid": "B3LYP"}, "run_in": "B3LYP", "as_run": ["The DFT code calculated the crystal as relaxed in r²SCAN+rVV10, with no atom moved and in its magnetic order, in B3LYP, which has 20% exact exchange at every range, with parameters fitted to molecules."], "in_general": "Bands and any moments are made self-consistent in the hybrid from the ground state's magnetic order, with atoms held and without spin–orbit coupling. The less a crystal screens, the more exact exchange it needs. In our tests against 125 nonmagnetic solids' measured gaps, HSE06 was mostly nearer where PBE0 gave under 5 eV, which averaged 0.5 too wide. PBE0 was nearer above. Beyond 6.5 eV both fell short. The DFT code gives the levels and the moments, and our own scripts find the band edges among them."}, "notes": ["The DFT code calculated the crystal as relaxed in r²SCAN+rVV10, with no atom moved and in its magnetic order, in B3LYP, which has 20% exact exchange at every range, with parameters fitted to molecules."], "structure": {"cell": {"a": 6.245, "b": 3.71, "c": 7.663, "beta": 97}, "sites": [["Gd", "2a", 0.2362, 0, 0.4059], ["N", "2a", 0.28, 0.3772, 0.0686], ["H", "2a", 0.0999, 0.9968, 0.7613], ["H", "2a", 0.3337, 0.4795, 0.6909], ["O", "2a", 0.0229, 0.0049, 0.6437], ["O", "2a", 0.1546, 0.115, 0.0773], ["O", "2a", 0.3138, 0.5116, 0.9296], ["O", "2a", 0.3742, 0.4974, 0.2146], ["O", "2a", 0.3766, 0.4942, 0.574]], "relaxed_in": "r²SCAN+rVV10", "starting_structure": "a measured one from the Crystallography Open Database"}, "values": {"band_gap_by_B3LYP_in_eV": 5.77}, "notes_on_the_results": {"notes": ["Band gap (B3LYP): 5.77 eV, indirect. The least direct gap is 5.80 eV. That is in the zone of the magnetic cell, which is twice as large as the crystal's primitive cell and folds its bands. The nitrate ion also absorbs light near 4.1 eV, by an excitation within the ion, which a band gap leaves out (in water at 303 nm: Holliman et al., 2017, Sci. Rep. 7, 11105). r²SCAN+rVV10's own gap is 4.11 eV, and direct.", "Moments in B3LYP: Gd 6.88 (6.89 before) μB, with a net moment of 0.00 μB per formula unit."]}, "run_times": {"this_calculation": ["B3LYP single point with band energies (36 atoms, 16 k-points, bands at 9 k-points, spin-polarised): 3.6 min on 16 vCPUs (Intel Xeon)."]}}